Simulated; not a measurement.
{"formula": "Sr5Si3", "space_group": "I4/mcm", "property": "plasma frequency and Fermi velocity", "method": {"name": "r²SCAN", "program": "The DFT code and BoltzTraP2 26.3.1", "known_error": "In our tests on 28 metals, its plasma frequencies missed the measured ones by 13% in the median and were mostly too high, most of all in the magnets Fe and FeSn, at 1.7 and 2.6 times the measured."}, "notes": ["BoltzTraP2 interpolated the bands from 301 irreducible k-points. The sums over the Fermi surface are at 300 K, without spin–orbit coupling. The plasma frequency is Drude's, unscreened. All electrons are taken to have one mean free path λ, which isn't calculated. Correlations that make electrons heavier are left out."], "caution": "Some of these results are doubtful; see the notes after them.", "structure": {"cell": {"a": 8.094, "c": 15.784}, "sites": [["Sr", "4c", 0, 0, 0], ["Sr", "16l", 0.1809, 0.6809, 0.1399], ["Si", "4a", 0, 0, 0.25], ["Si", "8h", 0.3927, 0.8927, 0]], "relaxed_in": "r²SCAN", "starting_structure": "a measured one from the Crystallography Open Database"}, "values": {"plasma_frequency_eV": 1.41, "rms_fermi_velocity_1e5_m_per_s": 2.84, "resistivity_times_mean_free_path_1e-16_ohm_m2": 73.1, "lowest_plasma_frequency_eV": 0.61, "highest_plasma_frequency_eV": 1.67, "resistivity_times_mean_free_path_along_best_axis_1e-16_ohm_m2": 51.2, "resistivity_times_mean_free_path_along_worst_axis_1e-16_ohm_m2": 508}, "ground_state": {"method": "r²SCAN", "program": "dft", "energy_above_hull_meV_per_atom": 2, "magnetic_order": "none"}, "notes_on_the_results": {"notes": ["The plasma frequency is 1.67 eV in the ab plane and 0.61 along c, with a root mean square of 1.41.", "The resistivity times λ is 51.2 × 10⁻¹⁶ Ω m² in the ab plane and 508 along c, with a harmonic mean of 73.1.", "In this method it has few carriers, whose number rests on a slight overlap of the bands, so these figures are only rough."]}, "run_times": {"this_property": ["r²SCAN single point with band energies, 7 runs (16 atoms, 5×5×5 k-mesh): from 12 s (bands at 20 k-points) to 70 s (bands at 320 k-points) on 16 vCPUs, summing to 5.1 min.", "BoltzTraP2, band interpolation and Boltzmann transport, 4 runs (16 atoms, 6 bands): from 3 s (20 irreducible k-points) to 4 s (105 irreducible k-points) on 4 vCPUs (AMD EPYC), summing to 13 s.", "Together these used 82 vCPU-minutes."]}}